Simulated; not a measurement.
{"formula": "V3S", "space_group": "I-42m", "property": "vacancy", "of": {"defect": "V vacancy", "site": ["V", "8f", 0.3578, 0, 0], "charge": 0}, "method": {"name": "r²SCAN supercell, relaxed in a fixed cell", "program": "dft", "known_error": "In 25 pure metals the vacancy's energy was 0.3 eV from the measured one on average and up to 1.1 eV off; no alloy or metallic compound was checked, and of magnetic compounds only two oxides, whose O vacancies were 0.3 and 0.9 eV too high."}, "notes": ["It is in a supercell of 48 atoms that repeats every 9.4 Å.", "An element's sites are numbered in the order in which the structure lists them.", "The remaining notes are on the crystal's structure and ground state.", "A real form can lie above another if it is made at high pressure or temperature. DFT can also misrank two forms, as r²SCAN puts rutile above anatase, and hcp Co above bcc."], "caution": "Some of these results are doubtful; see the notes after them.", "values": {"formation_energy_with_its_atom_put_in_its_element_eV": 1.33, "the_same_with_no_atom_moved_eV": 1.58, "element_as": "bcc V (space group Im-3m)", "change_of_net_moment_muB": 0.0}, "structure": {"cell": {"a": 9.399, "c": 4.523}, "sites": [["V", "8f", 0.3578, 0, 0], ["V", "8i", 0.0914, 0.0914, 0.2381], ["V", "8i", 0.2001, 0.2001, 0.7403], ["S", "8g", 0.2882, 0, 0.5]], "relaxed_in": "r²SCAN", "starting_structure": "a measured one from the Crystallography Open Database"}, "ground_state": {"method": "r²SCAN", "program": "dft", "energy_above_hull_meV_per_atom": 43, "magnetic_order": "none"}, "notes_on_the_results": {"notes": ["Of the sites that DFT relaxed, the cheapest is V1.", "Relaxing moves the nearest atoms: 4 S by 0.03 to 0.16 Å inwards; 3 V by 0.07 Å inwards on average.", "A learned potential (PET-OMat) gave DFT its first guesses, and found no other low minimum by pushing the atoms around this vacancy. Also relaxed: V3, 0.34 eV higher (its largest move is S's 0.27 Å). That comparison is only on the relaxation's coarser k-points. A further site was relaxed only with that potential, which puts V2 higher, though it can misrank them.", "The crystal lies above a mixture that has elemental V, so V's chemical potential in it may be above the element's, which would raise the energy by as much.", "The remaining notes are on the crystal's structure and ground state.", "Another structure of this formula, one from the Materials Project in space group P4_2/nbc, lies 12 meV per atom below the crystal."]}, "run_times": {"this_property": ["The learned potential PET-OMat, relaxations of a supercell with a vacancy (47 atoms, 3 defect positions): 26 s on 16 vCPUs (Intel Xeon).", "r²SCAN relaxation in a fixed cell, 3 runs (3×3×3 k-mesh): from 48 s (48 atoms, 4 steps) to 60 s (47 atoms, 6 steps) on 16 vCPUs (AMD EPYC), summing to 2.7 min.", "r²SCAN single point, 8 runs: from 17 s (16 atoms, 648 k-points) to 2.3 min (47 atoms, 3×3×3 k-mesh, spin-polarised) on 16 vCPUs (AMD EPYC), summing to 11 min.", "r²SCAN single point (16 atoms, 81 k-points): 15 s on 4 vCPUs (AMD EPYC).", "Together these used 3.7 vCPU-hours.", "Its runs, timed or not, include those on the perfect crystal, but not any shared ones behind its element's energy."]}}